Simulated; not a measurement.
{"formula": "ZnIn2Se2S2", "space_group": "P1", "property": "point defect", "of": {"defect": "Li on Zn's site"}, "method": {"name": "r²SCAN+rVV10 supercell at one k-point, searched from several starting structures in PBEsol, corrected for its size, and set against HSE06's band edges", "program": "VASP 6.6.1, with our DFT code for the band edges and the permittivity, and pydefect 0.10.1 for the correction", "known_error": "Twenty-four acceptors' levels were 0.26 eV from measured ones on average, and mostly too deep, and localised holes were up to 0.8 eV too deep; formation energies were 0.5 eV off for Schottky and Frenkel pairs, nearly all in halides, and a like calculation of neutral oxygen vacancies was 0.8 eV off."}, "notes": ["Charges from +1 to −1 were calculated, in a supercell of 49 atoms whose images lie 10.5 Å apart. There, at one mean-value k-point, away from Γ, VASP relaxed ten defect structures with PBEsol, and then, with r²SCAN+rVV10, the best at each charge that the defect held. A relaxation stops, often at its first step in the second functional, once it is predicted to gain under 4 meV more in the first or 8 meV in the second, and that gain is counted. One that runs out of steps may have up to 50 meV left. The size correction (after Kumagai and Oba) uses a static permittivity of 9.3 to 10.2 by axis.", "Only the nearest neighbours are listed, so longer bonds may be left out.", "The remaining notes are on the crystal's structure and ground state.", "The gap in r²SCAN+rVV10 is typically 20 to 30% too narrow, by our tests."], "caution": "Some of these results are doubtful; see the notes after them.", "values": {"host_band_gap_eV": 2.18, "stable_charges": [0, -1], "further_charges_may_be_stable": true, "transition_levels": [{"charges": "0/-1", "above_valence_band_eV": 0.41, "below_conduction_band_eV": 1.77, "kind": "hole localised at the defect"}], "formation_energy_with_fermi_level_at_valence_band_top_eV": {"+1": 1.88, "0": 1.28, "-1": 1.7}, "formation_energy_with_fermi_level_in_mid_gap_eV": 0.6, "growth_for_these_energies": {"favours_the_defect": "most", "chemical_potentials_from_elements_at_0_K_eV": {"Li": -2.58, "Zn": -1.77}, "in_equilibrium_with": ["the phases into which the crystal would decompose, in its place", "elemental Se", "solid ZnIn₂S₄ from the Materials Project", "solid ZnIn₂Se₄ from the Materials Project", "solid ZnS from the Materials Project", "solid LiIn₅S₈ from OQMD"]}, "unpaired_electrons": {"0": 1, "-1": 0}, "capture_of_a_carrier": {"charge_before": 0, "captures": "electron", "zero_phonon_line_eV": 1.77, "relaxation_energy_eV": 0.41, "mean_phonon_energy_meV": 24, "huang_rhys_factor": 17.5, "classical_barrier_to_nonradiative_capture_eV": 1.11, "emission_peak_if_radiative_eV": 1.36, "emission_width_at_300_K_eV": 0.36}}, "structure": {"cell": {"a": 5.554, "b": 5.603, "c": 6.878, "alpha": 113.34, "beta": 113.83, "gamma": 89.97}, "sites": [["Zn", "1a", 0, 0, 0], ["In", "1a", 0.5019, 0.4864, 0.0034], ["In", "1a", 0.7421, 0.2404, 0.5018], ["Se", "1a", 0.1322, 0.6447, 0.7328], ["Se", "1a", 0.9236, 0.8591, 0.2698], ["S", "1a", 0.3499, 0.3689, 0.2528], ["S", "1a", 0.6189, 0.0925, 0.7507]], "relaxed_in": "r²SCAN+rVV10", "starting_structure": "a calculated one from the Open Quantum Materials Database"}, "ground_state": {"method": "r²SCAN+rVV10", "program": "our DFT code", "energy_above_hull_meV_per_atom": 18, "magnetic_order": "none"}, "notes_on_the_results": {"notes": ["Aligned by the mean electrostatic potential, HSE06's valence-band top lies 0.31 eV below r²SCAN+rVV10's, and its conduction-band bottom 0.21 eV above r²SCAN+rVV10's, whose gap is 1.67 eV with the supercell's settings. Unless it is said below, a deep level stays put while those edges move, so its depth changes by that edge's shift.", "At the level (0/−1) the hole is localised on a single Se (one with 2 In and 1 Li neighbours). Its energy is taken from the orbital that it empties, in the distorted cell with that orbital filled, since r²SCAN would spread it out, and moves with the valence-band top from r²SCAN to HSE06. It isn't known whether the defect can turn positive, since no starting structure put a second hole into the first one's distortion.", "At a charge of −1, it has 2 S at 2.40 Å and 2 Se at 2.54 Å, where Zn had 2 S at 2.34 Å and 2 Se at 2.46 Å. At a charge of 0 the defect has the localised hole. 58% of its orbital is on one Se, with 16% on another Se nearby. The first Se's bond to Li, of 2.54 Å, lengthens by 0.07 Å, and its 2 bonds to In, of 2.55 Å, lengthen by 0.08 Å. The Se moves 0.31 Å relative to those neighbours.", "At a charge of +1 it or the atoms near it can rearrange, but the best such structure that was found misses being stable by 0.60 eV where it comes nearest: it has 2 S at 2.36 to 2.43 Å and 2 Se at 2.40 Å, where Zn had 2 S at 2.34 Å and 2 Se at 2.46 Å, and lies 0.6 Å off the site, and 2 S atoms have moved 0.9 to 1.0 Å off their sites, and two S have formed a bond of 2.09 Å.", "These energies put the crystal 18 meV per atom above its competing phases of other formulas, which is within the functional's error, so it is taken as level with them, which narrows the chemical potentials' range or fixes them.", "At a charge of 0 the defect can capture an electron from the conduction-band bottom, which frees 1.77 eV. The atoms then move, by 4.4 amu^½ Å in mass-weighted distance, and give 0.41 eV to phonons, so the emission peaks at 1.36 eV. Of that relaxation, 0.10 eV is the correction for the cell's size, mostly for the ions' polarisation beyond it. The motion and its forces are only those within the cell. By the forces that set off that motion, the phonons' mean energy is 24 meV, and so the Huang–Rhys factor is 17. That makes the band 0.23 eV wide at half its height in the cold, and 0.36 eV at 300 K. The two states' parabolas cross 1.1 eV up, which is the classical barrier to capture without light. Any error in HSE06's gap passes into these energies. Stiff modes rule the phonons' mean energy, so the Huang–Rhys factor is a lower bound. In our tests in GaN, this method's emission peaks were 0.15 to 0.9 eV too low.", "With the Fermi level less than 0.49 eV below the conduction-band bottom its energy is below zero, so it would form until it had pushed the Fermi level back."]}, "run_times": {"this_property": ["Our DFT code, r²SCAN single point (7 atoms, 4×4×4 k-mesh): 13 s on 4 vCPUs (AMD EPYC).", "Our DFT code, r²SCAN single point (7 atoms, 294 k-points): 16 s on 16 vCPUs (AMD EPYC).", "Our DFT code, r²SCAN single point with band energies (7 atoms, 4×4×4 k-mesh, bands at 202 k-points): 14 s on 16 vCPUs (AMD EPYC).", "Our DFT code, r²SCAN single point with band energies (7 atoms, 4×4×4 k-mesh, bands at 7 k-points): 12 s on 4 vCPUs (AMD EPYC).", "Our DFT code, HSE06 single point (7 atoms, 4×4×4 k-mesh): 50 s on 16 vCPUs (AMD EPYC).", "Our DFT code, r²SCAN single point with band energies (7 atoms, 150 k-points, bands at 4 k-points): 27 s on 4 vCPUs (Intel Xeon).", "Our DFT code, r²SCAN DFPT Γ-point phonons, permittivity and Born charges with their ground state (7 atoms, 96 k-points, 294-point k-mesh for the density and further k-points of its own for the field's response): 85 s on 16 vCPUs (AMD EPYC).", "pydefect, finite-size charge corrections, 15 runs: 2 to 4 s each on 4 vCPUs, summing to 35 s.", "Its runs, timed or not, include those on the perfect crystal, and any on an element, but not those behind its hull of competing phases."]}}